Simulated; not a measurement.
{"formula": "MgNiPd4Ga2", "space_group": "P4/mmm", "property": "relaxed structure and formation energy", "method": {"name": "r²SCAN", "program": "dft", "known_error": "On alloys and other crystals with few anions or none in our tests, it missed measured formation enthalpies by 0.05 eV per atom and volumes by 1.5% on average. Its competing phases and elements may have used any of our builds. Put on one zero, their energies agreed within 0.13 meV per atom in nine of ten, but about one magnetic run in fifty ended in another state."}, "notes": ["The hull is built from a list of measured and predicted phases of these elements, in the same method. Most of those were relaxed by a learned potential and then loosely by DFT, which in a few left the potential's cell as it was.", "In our tests the cohesive energies of 22 transition metals missed by 0.4 eV per atom on average, and a compound carries its elements' errors in proportion.", "The states at the Fermi level are averaged over about 0.1 eV.", "A label such as Ga1 counts that element's sites, in the structure's order.", "Our list of phases has no other structure of this formula, so none was compared."], "values": {"formation_energy_eV_per_atom": -0.571, "energy_above_hull_meV_per_atom": 47, "cohesive_energy_eV_per_atom": 4.13, "band_gap_eV": 0.0, "states_at_fermi_level_per_eV_per_atom": 0.19, "unenhanced_sommerfeld_coefficient_mJ_per_K2_per_mol_of_atoms": 0.44, "density_g_per_cm3": 9.56, "volume_Å3_per_atom": 14.07, "magnetic_order": "none", "dimensions_of_bonding": 3, "is_polar": false, "nearest_neighbours_Å": {"Ni–Pd": 2.63, "Pd–Ga": 2.63, "Mg–Pd": 2.69}, "neighbours": {"Mg": "8 Pd at 2.69 Å and 4 Ga at 2.85 Å [cuboctahedron]", "Ni": "8 Pd at 2.63 Å and 4 Ga at 2.85 Å [cuboctahedron]", "Pd": "2 Ni at 2.63 Å, 4 Ga (2 at 2.63 and 2 at 2.69 Å), 2 Mg at 2.69 Å and 4 Pd at 2.85 Å [cuboctahedron]", "Ga1": "8 Pd at 2.63 Å and 4 Ni at 2.85 Å [cuboctahedron]", "Ga2": "8 Pd at 2.69 Å and 4 Mg at 2.85 Å [cuboctahedron]"}, "lowest_mixture_of_other_formulas": [{"formula": "Mg2Pd5Ga", "space_group": "Pbam", "share_of_atoms": 0.4, "formation_energy_eV_per_atom": -0.704, "structure_is_from": "Alexandria"}, {"formula": "Pd2Ga", "space_group": "Pnma", "share_of_atoms": 0.3, "formation_energy_eV_per_atom": -0.645, "structure_is_from": "the Materials Project"}, {"formula": "Ni5Ga3", "space_group": "Cmmm", "share_of_atoms": 0.2, "formation_energy_eV_per_atom": -0.359, "structure_is_from": "the Materials Project"}, {"formula": "MgPd2Ga", "space_group": "Fm-3m", "share_of_atoms": 0.1, "formation_energy_eV_per_atom": -0.71, "structure_is_from": "the Materials Project"}], "energy_above_that_mixture_meV_per_atom": 47}, "structure": {"cell": {"a": 4.034, "c": 6.919}, "sites": [["Mg", "1a", 0, 0, 0], ["Ni", "1d", 0.5, 0.5, 0.5], ["Pd", "4i", 0, 0.5, 0.2566], ["Ga", "1b", 0, 0, 0.5], ["Ga", "1c", 0.5, 0.5, 0]], "relaxed_in": "r²SCAN", "before_relaxation": {"source": "a calculated one from the Open Quantum Materials Database", "space_group": "P4/mmm", "cell": {"a": 4.233, "c": 6.448}, "sites": [["Mg", "1a", 0, 0, 0], ["Ni", "1d", 0.5, 0.5, 0.5], ["Pd", "4i", 0, 0.5, 0.2559], ["Ga", "1b", 0, 0, 0.5], ["Ga", "1c", 0.5, 0.5, 0]]}}, "notes_on_the_results": {"notes": ["DFT reaches this structure both by itself and after a learned potential has taken the relaxation's first steps. No distortion of lower symmetry was looked for, except any that an order of spins or orbitals brings, so the crystal may be unstable against one.", "The formation energy is relative to hcp Mg, ferromagnetic fcc Ni, fcc Pd (ferromagnetic in r²SCAN, unlike the real metal; the moments lower that metal by about 10 meV per Pd atom) and α-Ga.", "No lower state came from starting with parallel or opposed spins.", "Its electrons could fill whole bands, but these overlap the next by at least 1.44 eV."]}, "run_times": {"relaxation_and_ground_state": ["The learned potential PET-OMat, first guess at the structure, which DFT may not use (8 atoms): 11 s on 4 vCPUs (AMD EPYC).", "r²SCAN single point, 11 runs: from 4 s (8 atoms, 294 k-points, light settings) to 31 s (16 atoms, 147 k-points, spin-polarised, light settings) on 4 vCPUs, summing to 2.6 min.", "r²SCAN single point (16 atoms, 144 k-points, spin-polarised, light settings): 15 s on 16 vCPUs (AMD EPYC).", "r²SCAN relaxation, 3 runs (8 atoms): from 10 s (128 k-points, 2 steps) to 17 s (384 k-points, 5 steps) on 4 vCPUs, summing to 43 s.", "r²SCAN relaxation (8 atoms, 720 k-points, 5 steps): 9 s on 16 vCPUs (AMD EPYC).", "r²SCAN single point with band energies (8 atoms, 384 k-points, bands at 193 k-points): 19 s on 4 vCPUs (Intel Xeon).", "Together these used 22 vCPU-minutes."]}}